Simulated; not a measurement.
{"formula": "Sr3Ir3Zn", "space_group": "Cmcm", "property": "plasma frequency and Fermi velocity", "method": {"name": "r²SCAN", "program": "The DFT code and BoltzTraP2 26.3.1", "known_error": "In our tests on 28 metals, its plasma frequencies missed the measured ones by 13% in the median and were mostly too high, most of all in the magnets Fe and FeSn, at 1.7 and 2.6 times the measured."}, "notes": ["BoltzTraP2 interpolated the bands from 303 irreducible k-points. The sums over the Fermi surface are at 300 K, without spin–orbit coupling. The plasma frequency is Drude's, unscreened. All electrons are taken to have one mean free path λ, which isn't calculated. Correlations that make electrons heavier are left out.", "These are the figures of the magnetic order that is given, and can change much with that order."], "caution": "The crystal's structure or ground state is in some doubt; see the notes after the results.", "values": {"plasma_frequency_eV": 2.71, "rms_fermi_velocity_1e5_m_per_s": 3.59, "resistivity_times_mean_free_path_1e-16_ohm_m2": 27.1, "lowest_plasma_frequency_eV": 2.55, "highest_plasma_frequency_eV": 2.81, "resistivity_times_mean_free_path_along_best_axis_1e-16_ohm_m2": 21.6, "resistivity_times_mean_free_path_along_worst_axis_1e-16_ohm_m2": 34.0, "spin_polarisation_of_current_percent": -14}, "structure": {"cell": {"a": 4.512, "b": 11.048, "c": 13.52}, "sites": [["Sr", "4c", 0, 0.0233, 0.25], ["Sr", "8f", 0, 0.2682, 0.6066], ["Ir", "4c", 0, 0.3406, 0.25], ["Ir", "8f", 0, 0.4419, 0.0856], ["Zn", "4a", 0, 0, 0]], "relaxed_in": "r²SCAN", "starting_structure": "a calculated one from the Alexandria database"}, "ground_state": {"method": "r²SCAN", "program": "dft", "energy_above_hull_meV_per_atom": 0, "magnetic_order": "ferromagnetic", "kind_of_order_is_decided_in_this_method": false}, "notes_on_the_results": {"notes": ["The plasma frequency is 2.81 eV along a, 2.76 along c and 2.55 along b, with a root mean square of 2.71.", "The resistivity times λ is 21.6 × 10⁻¹⁶ Ω m² along a, 28.5 along c and 34.0 along b, with a harmonic mean of 27.1.", "The mean plasma frequency is 1.78 eV for the majority spin and 2.04 eV for the minority spin, which add in squares. In these sums the two spins have 0.31 and 0.21 states per eV and atom, with root-mean-square velocities of 3.06 and 4.24 × 10⁵ m/s. With one relaxation time, the current's spin polarisation is 14%, in favour of the minority spin.", "The remaining notes are on the crystal's structure and ground state.", "The magnetic order is undecided, since the lowest states are too close to rank with confidence. DFT often gives a metal weak moments that the real one lacks, so this one's may not be real.", "The moments vanish in a run with spin–orbit coupling, so the magnetic order that is given may exist only without it."]}, "run_times": {"this_property": ["r²SCAN single point with band energies, 5 runs (14 atoms, 288 k-points, spin-polarised): from 38 s (bands at 50 k-points) to 1.9 min (bands at 320 k-points) on 16 vCPUs (AMD EPYC), summing to 6.5 min.", "BoltzTraP2, band interpolation and Boltzmann transport, 3 runs (14 atoms, 16 bands): from 5 s (50 irreducible k-points) to 6 s (134 irreducible k-points) on 4 vCPUs (AMD EPYC), summing to 16 s.", "Together these used 1.7 vCPU-hours."]}}